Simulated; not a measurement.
{"formula": "MnCuZn2", "space_group": "P4/mmm", "property": "electric field gradients and quadrupole couplings", "method": {"name": "r²SCAN", "program": "dft", "known_error": "In our tests on 74 crystals, none a known magnet or with a U, 83 quadrupole couplings lay typically 10% from the measured ones, but small ones can be far off, and in four salts with nearly degenerate d orbitals Fe's Mössbauer splittings were mostly 1.6 to 3 times too large."}, "notes": ["The gradients are for atoms at rest. Vzz is the tensor's principal value of largest size. A coupling is the size of eQVzz/h, for the isotope's tabulated quadrupole moment Q (Stone, IAEA, INDC(NDS)-0833, 2021).", "The gradients are those of the magnetic state, whose order, uneven filling of the orbitals or slight distortion can give a site a gradient or an asymmetry that the structure's symmetry forbids. Where it makes a site's atoms differ, the largest is given. An NQR line leaves out the hyperfine field of that order, which would split it.", "The remaining notes are on the crystal's structure and ground state.", "r²SCAN can give a metal moments that are too large, or that the real one lacks, and can choose the wrong order."], "caution": "Some of these results are doubtful; see the notes after them.", "structure": {"cell": {"a": 2.826, "c": 6.722}, "sites": [["Mn", "1a", 0, 0, 0], ["Cu", "1b", 0, 0, 0.5], ["Zn", "2h", 0.5, 0.5, 0.2691]], "relaxed_in": "r²SCAN", "starting_structure": "a guess, made by putting other elements into a known structure and scaling its cell"}, "values": {"sites": {"Mn": {"Vzz_1e21_V_per_m2": -0.16, "asymmetry": 0.0, "isotope": "55Mn", "quadrupole_coupling_size_MHz": 1.25, "highest_NQR_line_MHz": 0.375}, "Cu": {"Vzz_1e21_V_per_m2": 1.44, "asymmetry": 0.0, "Vzz_axis": "along c", "isotope": "63Cu", "quadrupole_coupling_size_MHz": 7.67, "highest_NQR_line_MHz": 3.83}, "Zn": {"Vzz_1e21_V_per_m2": -0.96, "asymmetry": 0.0, "isotope": "67Zn", "quadrupole_coupling_size_MHz": 2.82, "highest_NQR_line_MHz": 0.847}}}, "ground_state": {"method": "r²SCAN", "program": "dft", "energy_above_hull_meV_per_atom": 24, "magnetic_order": "antiferromagnetic"}, "notes_on_the_results": {"notes": ["By Löwdin's projections, Cu's d orbitals hold 9.82 electrons, and dxy + dx²−y² − (dxz + dyz)/2 − dz² is 0.00, with z along the axis of Vzz. These counts move charge from anions to cations, so they compare only between sites with like neighbours, and to about 0.03 electron. A positive imbalance makes Vzz more positive, but uneven p orbitals, which aren't counted, often outweigh it.", "At Mn and Zn, a coarser mesh of k-points may change the gradient by up to a quarter, or by 0.04 × 10²¹ V/m² where it is small."]}, "run_times": {"this_property": ["r²SCAN single point with electric field gradients, 2 runs (8 atoms, spin-polarised): 17 s (1,734 k-points) and 28 s (3,528 k-points) on 16 vCPUs (AMD EPYC).", "r²SCAN single point (8 atoms, 1,944 k-points, spin-polarised): 45 s on 16 vCPUs (Intel Xeon).", "Together these used 24 vCPU-minutes."]}}